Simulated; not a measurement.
{"material": "amorphous Sb₄₉In₁₉Te₃₂", "nominal_atomic_percent": {"In": 19.0, "Sb": 49.0, "Te": 32.0}, "how_its_cells_were_made": "A learned potential (a NEP) cooled 6 melts of about 100 atoms (starting temperature 1200 K) at 2.1 to 6.3 K/ps, under 0.3 GPa, and another, PET-MAD, annealed them. VASP, in r²SCAN+rVV10 without spin, then relaxed each glass's atoms and volume at 0 K. The melts were cooled under a load, which was chosen to bring six trial glasses near their measured densities. So fast a quench leaves more disorder than a real glass has, and the composition may really crystallise or unmix.", "remarks": ["Some of these results are doubtful; see the notes after them."], "cell": "Number 2 of 5. One cell's values scatter about the glass's.", "atoms_in_the_cell": {"In": 19, "Sb": 49, "Te": 32}, "structure": {"method": "A learned potential's quench, last relaxed in r²SCAN+rVV10 by our DFT code.", "cubic_cell_side_angstrom": 14.936, "positions_angstrom": {"In": [[14.37, 1.13, 3.53], [1.55, 9.68, 7.99], [5.55, 10.84, 12.51], [1.07, 6.88, 4.92], [9.09, 7.79, 6.75], [8.41, 11.62, 8.99], [2.71, 0.75, 1.15], [8.42, 11.16, 2.13], [12.05, 1.67, 6.47], [6.52, 0.41, 2.11], [0.49, 10.16, 10.69], [9.79, 3.07, 3.39], [12.21, 12.43, 2.47], [3.28, 7.57, 13.83], [5.88, 9.73, 5.35], [6.18, 13.76, 5.33], [13.09, 6.15, 7.7], [10.98, 8.18, 1.36], [12.65, 11.88, 14.44]], "Sb": [[9.34, 0.47, 10.1], [1.15, 3.15, 1.28], [2.08, 0.46, 8.61], [0.66, 1.66, 11.9], [10.93, 5.58, 4.19], [12.19, 6.24, 10.4], [7.42, 14.85, 12.38], [11.84, 9.09, 9.72], [12.96, 1.3, 9.09], [5.29, 6.09, 7.15], [7.17, 0.55, 8.23], [12.24, 13.99, 5.08], [9.35, 13.93, 5.71], [4.53, 6.97, 2.13], [11.11, 8.79, 13.53], [3.33, 0.47, 11.93], [5.62, 2.31, 9.83], [13.7, 12.77, 7.2], [11.98, 12.64, 11.48], [1.68, 3.83, 13.45], [0.2, 10.73, 5.67], [10.78, 3.01, 10.18], [1.36, 6.73, 0.84], [3.25, 12.93, 0.77], [8.98, 14.0, 2.85], [7.23, 7.81, 14.0], [1.88, 13.22, 13.21], [9.51, 0.02, 14.33], [2.99, 4.4, 7.68], [6.46, 4.63, 5.01], [8.12, 12.03, 12.1], [2.09, 12.64, 4.6], [13.99, 8.58, 3.8], [10.79, 13.29, 8.84], [13.33, 2.7, 0.63], [4.31, 4.21, 3.09], [3.36, 7.75, 10.97], [11.75, 0.44, 12.52], [14.07, 7.31, 13.88], [4.27, 1.81, 7.3], [6.01, 13.22, 9.58], [4.49, 9.71, 7.86], [1.15, 9.42, 1.92], [6.94, 7.24, 3.87], [9.48, 2.92, 14.5], [0.47, 2.83, 9.23], [6.69, 5.0, 9.47], [0.72, 14.68, 6.17], [9.53, 11.11, 14.4]], "Te": [[0.11, 10.06, 13.66], [14.57, 12.99, 10.54], [10.66, 9.92, 3.52], [4.24, 0.73, 3.75], [13.12, 4.26, 5.54], [12.08, 8.72, 6.88], [2.03, 4.2, 4.77], [8.41, 10.82, 6.23], [4.8, 9.73, 0.04], [9.63, 6.38, 13.06], [9.05, 8.89, 9.77], [3.04, 8.8, 4.11], [4.3, 12.51, 7.41], [5.48, 5.64, 14.41], [4.24, 2.21, 13.95], [7.45, 3.08, 1.7], [5.8, 11.58, 3.2], [0.38, 13.26, 2.4], [9.24, 1.93, 5.96], [6.13, 8.3, 11.2], [5.94, 13.61, 14.89], [7.86, 3.37, 12.31], [13.46, 4.17, 13.18], [3.14, 11.59, 11.22], [11.17, 0.87, 2.28], [12.77, 6.05, 2.1], [13.74, 14.88, 14.55], [0.97, 6.86, 7.78], [14.89, 6.86, 11.2], [8.6, 6.61, 1.65], [3.8, 4.98, 10.64], [9.56, 4.79, 8.25]]}}, "density": {"method": "The volume that VASP's r²SCAN+rVV10 gave after the learned potential's quench.", "known_error": "It was about 4% under the measured density in 32 chalcogenide glasses and films.", "g_per_cm3": 6.1}, "thermal_conductivity": {"method": "Calculated by the harmonic theory of Allen and Feldman, in r²SCAN+rVV10 without spin, by our plane-wave PAW DFT code. That relaxed the cell's atoms again at its volume, to 0.003 eV/Å, and found its force constants by perturbation theory, at 300 eV and Γ. They were interpolated to 4×4×4 wavevectors, with the long-ranged forces of the Born charges. A mode's diffusivity sums its couplings to the others by the heat flux, and we gave that sum's delta function a Gaussian's standard deviation of 0.28 meV, which is four spacings of the lower half of the modes. The modes have Bose–Einstein statistics, and the structure is frozen at every temperature. Anharmonicity, the long free paths of sound waves, any electrons' heat and a film's interfaces are left out.", "known_error": "It usually reads low, and it failed its check on changes. For about 35 chalcogenide glasses and films at room temperature, it gave a median of about 0.75 of the measured value, and 0.6 to 1.15 for eight in ten. Most bulk selenides read about 0.7, as did Ge₂Sb₂Te₅, the best-measured film, while one laboratory's films and two Te-rich glasses mostly read high. It followed the changes among bulk Ge–Ga–Se glasses, but among like tellurides it did worse than assuming none. Other temperatures are unchecked, and many such glasses soften or crystallise below 600 K.", "at_300_k_w_per_m_k": 0.157, "along_x_y_and_z_at_300_k_w_per_m_k": [0.158, 0.14, 0.173], "by_temperature_w_per_m_k": {"100 K": 0.147, "150 K": 0.153, "200 K": 0.155, "250 K": 0.156, "300 K": 0.157, "400 K": 0.157, "500 K": 0.158, "600 K": 0.158}}, "dielectric_response": {"method": "Perturbation theory in r²SCAN+rVV10 by our DFT code, on one shifted k-point, with the ions' part from the harmonic modes at Γ. One soft mode can dominate that part in a cell.", "known_error": "These weren't checked against measurements, and defect levels in a quenched cell's gap can inflate them. In 99 chalcogenide cells the electronic constant was a median 6% above that of a method in VASP, and the static one 9%. In this cell, the program warned that the k-points may be too few for this response.", "electronic_dielectric_constant": 30.4, "static_dielectric_constant": 53.2, "mean_born_charges_e": {"In": 2.57, "Sb": 0.79, "Te": -2.73}}, "notes_on_the_results": {"remarks": ["5 of the 6 melts showed Bragg peaks at first, and ended amorphous only when cooled again, faster.", "1 of the 6 melts ended with crystallites or stacked layers, and is left out."]}, "run_times": ["r²SCAN+rVV10 relaxation, perturbation theory with a field and Allen–Feldman sums in our DFT code (100 atoms): 3,350 s on 16 vCPUs (AMD EPYC)."]}